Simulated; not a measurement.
{"formula": "CaY2O4", "space_group": "Fd-3m", "property": "lattice thermal conductivity", "of": {"temperature_K": 300}, "method": {"name": "the phonons' Boltzmann equation with three-phonon, four-phonon and isotope scattering, and wave-like tunnelling between branches, on forces from r²SCAN", "program": "The DFT code, phono3py 4.13 and FourPhonon 1.3, with our own scripts for the force constants", "known_error": "In our test of r²SCAN near 300 K on 44 crystals that are bonded in three dimensions, it lay typically 13% above single crystals' measured values and 50% above polycrystals', and one in ten was off by a factor of 2."}, "notes": ["The crystal is taken as perfectly ordered, and any mixing of its elements on one kind of site, as in a solid solution, would usually lower the conductivity, and greatly if their masses differ widely.", "The conductivity is a mean over directions, for the perfect lattice as it is at 0 K, whether or not that survives to this temperature.", "The force constants were fitted to the forces in 44 randomly displaced supercells, with Born charges found by perturbation theory with r²SCAN.", "The strongest bonds set the cubic forces' share, which says little of a loosely held atom.", "The carriers' medians are weighted by the heat that each mode carries, and that of the free path needn't be the product of the other two. These medians follow whichever modes still carry the heat, so more scattering can raise them.", "Branches are counted from the lowest at each wavevector.", "The phonons' mesh has 729 wavevectors, and a listed mode's share of the heat is that of all its equivalent wavevectors together. The modes nearest Γ also stand for the longer waves that the mesh misses, so their shares, and those of the lowest frequencies, depend on the mesh.", "Tunnelling between branches is in the conductivity, and is left out of the shares of the heat and of the medians.", "The grains' walls are taken to scatter every phonon.", "Wavevectors q are in the reciprocal axes of the conventional cell.", "The remaining notes are on the crystal's structure and ground state.", "The gap in r²SCAN is typically 20 to 30% too narrow, by our tests."], "values": {"conductivity_W_per_m_K": 17, "isotopically_pure_conductivity_W_per_m_K": 17, "conductivity_in_100_nm_grains_W_per_m_K": 7.6, "frequency_below_which_heat_is_carried_in_100_nm_grains_cm-1": {"50%": 88, "90%": 237}, "percent_of_heat_by_the_lowest_three_branches_in_100_nm_grains": 64, "lattice_thermal_diffusivity_mm2_per_s": 7.8, "isochoric_heat_capacity_MJ_per_m3_K": 2.15, "heat_carriers": {"median_free_path_nm": 130, "median_speed_km_per_s": 3.5, "median_lifetime_ps": 34, "percent_of_heat_capacity_that_carries_half_the_heat": 0.69}, "frequency_below_which_heat_is_carried_cm-1": {"50%": 60, "90%": 146}, "percent_of_heat_by_frequency_cm-1": {"0 to 25": 9, "25 to 50": 37, "50 to 75": 17, "75 to 100": 17, "100 to 125": 6, "125 to 150": 6, "150 to 175": 2, "175 to 200": 1, "200 to 225": 1, "225 to 250": 1, "over 250": 4}, "percent_of_heat_by_branch": {"1": 24, "2": 31, "3": 27, "4": 1, "5": 2, "6": 6, "7 to 42": 9}, "modes_that_carry_the_most_heat": [{"branch": 3, "at": "q = (1/9, 1/9, 1/9)", "equivalent_wavevectors": 8, "frequency_cm-1": 46, "speed_km_per_s": 6.8, "lifetime_ps": 100, "percent_of_heat": 10.7}, {"branch": 3, "at": "q = (2/9, 0, 0)", "equivalent_wavevectors": 6, "frequency_cm-1": 49, "speed_km_per_s": 6.3, "lifetime_ps": 78, "percent_of_heat": 5.0}, {"branch": 1, "at": "q = (1/9, 1/9, 1/9)", "equivalent_wavevectors": 8, "frequency_cm-1": 21, "speed_km_per_s": 3.1, "lifetime_ps": 190, "percent_of_heat": 4.3}, {"branch": 2, "at": "q = (1/9, 1/9, 1/9)", "equivalent_wavevectors": 8, "frequency_cm-1": 21, "speed_km_per_s": 3.1, "lifetime_ps": 190, "percent_of_heat": 4.3}, {"branch": 1, "at": "q = (1/3, 1/9, 1/9)", "equivalent_wavevectors": 24, "frequency_cm-1": 44, "speed_km_per_s": 3.7, "lifetime_ps": 59, "percent_of_heat": 3.9}, {"branch": 3, "at": "q = (2/9, 2/9, 0)", "equivalent_wavevectors": 12, "frequency_cm-1": 72, "speed_km_per_s": 6.1, "lifetime_ps": 40, "percent_of_heat": 3.8}, {"branch": 2, "at": "q = (2/9, 2/9, 0)", "equivalent_wavevectors": 12, "frequency_cm-1": 42, "speed_km_per_s": 3.8, "lifetime_ps": 95, "percent_of_heat": 3.7}, {"branch": 3, "at": "q = (1/3, 1/9, 1/9)", "equivalent_wavevectors": 24, "frequency_cm-1": 83, "speed_km_per_s": 5.8, "lifetime_ps": 22, "percent_of_heat": 3.5}], "heat_capacity_weighted_anharmonic_linewidth_percent_of_frequency": 1.3, "cubic_forces_at_classical_thermal_displacements_percent_of_harmonic": 15, "four_phonon_percent_of_heat_carrying_phonons_scattering": 3, "tunnelling_percent_of_conductivity": 3}, "structure": {"origin_choice": 2, "cell": {"a": 9.6}, "sites": [["Ca", "8a", 0.125, 0.125, 0.125], ["Y", "16d", 0.5, 0.5, 0.5], ["O", "32e", 0.263, 0.263, 0.263]], "relaxed_in": "r²SCAN", "starting_structure": "a calculated one from the Materials Project"}, "ground_state": {"method": "r²SCAN", "program": "dft", "energy_above_hull_meV_per_atom": 57, "magnetic_order": "none"}, "notes_on_the_results": {"notes": ["The conductivity would be 3% higher without four-phonon scattering, and 1% lower in the relaxation-time approximation.", "Our own correction for the longest sound waves, which phono3py's mesh samples poorly, gives 15% of the conductivity.", "Tunnelling isn't calculated again for the mean values without four-phonon scattering, with one isotope of each element and in grains, but is held at 0.46 W/(m K).", "By the fitted force constants, the lowest optical mode at Γ is 94 cm⁻¹, with 92% of its kinetic energy on Y; and the lowest mode of the waves that double the cell, at L, is 73 cm⁻¹, moving the atoms mostly across the wavevector, with 74% of its kinetic energy on Y and 20% on O.", "A separate calculation of its harmonic spectrum, by frozen waves, found no imaginary mode at its own wavevectors."]}, "run_times": {"this_property": ["Drawing of randomly displaced supercells: 1 s on 4 vCPUs (AMD EPYC).", "r²SCAN single point, 36 runs: from 11 s (56 atoms, 2 k-points) to 29 s (56 atoms, 4 k-points) on 4 vCPUs (AMD EPYC), summing to 11 min.", "r²SCAN single point, 12 runs (70 atoms): from 11 s (4 k-points) to 21 s (2×2×2 k-mesh) on 16 vCPUs (AMD EPYC), summing to 2.8 min.", "r²SCAN DFPT permittivity and Born charges with their ground state (14 atoms, 4×4×4 k-mesh, further k-points of its own for the field's response): 5 s on 16 vCPUs (AMD EPYC).", "phono3py and FourPhonon, phonon Boltzmann transport with three-phonon scattering and randomly sampled four-phonon processes, after a fit of force constants to given forces (14 atoms, 729 three-phonon q-points): 89 s on 16 vCPUs (Intel Xeon).", "Together these used 1.9 vCPU-hours."]}}